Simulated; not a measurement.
{"formula": "Y2ZrO5", "space_group": "Pnma", "property": "large polarons", "method": {"name": "r²SCAN, by Fröhlich's model and Feynman's solution of it, from the band masses, the Born charges and the vibrations at Γ", "program": "dft", "known_error": "In our tests on six simple semiconductors and halides, the electrons' coupling lay within 20% of the value that follows from measurements in five (listed by Devreese, arXiv:cond-mat/0004497) and was half of it in CuCl (whose measured phonon we took from memory), and holes, edges of d or f bands and compounds of Pb, Bi or Po weren't tested."}, "notes": ["Masses are in electron masses, at the polar phonons' energy from each band edge, and α is the Fröhlich coupling. The model leaves out short-range forces, which can trap a carrier whatever its α.", "The remaining notes are on the crystal's structure and ground state.", "The gap in r²SCAN is typically 20 to 30% too narrow, by our tests."], "structure": {"cell": {"a": 9.63, "b": 6.559, "c": 5.972}, "sites": [["Y", "8d", 0.1747, 0.0015, 0.0176], ["Zr", "4c", 0.0055, 0.25, 0.5611], ["O", "4c", 0.004, 0.25, 0.9421], ["O", "4c", 0.1843, 0.25, 0.3331], ["O", "4c", 0.2926, 0.25, 0.8117], ["O", "8d", 0.0949, 0.5283, 0.6538]], "relaxed_in": "r²SCAN", "starting_structure": "a calculated one from the Alexandria database"}, "values": {"electron_frohlich_coupling": 1.97, "electron_polaron_binding_meV": 153, "electron_polaron_mass_m_e": 1.2, "hole_frohlich_coupling": 2.61, "hole_polaron_binding_meV": 205, "hole_polaron_mass_m_e": 2.7, "mean_longitudinal_polar_phonon_meV": 76}, "ground_state": {"method": "r²SCAN", "program": "dft", "energy_above_hull_meV_per_atom": 30, "magnetic_order": "none"}, "notes_on_the_results": {"notes": ["ε∞ is 4.67 and ε₀ is 20.3, and 1/ε∞ − 1/ε₀, as a mean over directions, is 0.165. The longitudinal polar modes that screen most lie at about 78 meV.", "Electrons, at Γ: the conductivity mass is 0.80, and α uses ⟨√m⟩² = 0.79. Summed over the polar modes, α is 1.97, and with a mean phonon of 76 meV the length √(ħ/2mω) is 8.0 Å. The polaron is bound by 153 meV, and its mass is 1.2.", "Holes, at Γ: the conductivity mass is 1.6, and α uses ⟨√m⟩² = 1.4. Summed over the polar modes, α is 2.61, and with a mean phonon of 76 meV the length √(ħ/2mω) is 6.0 Å. The polaron is bound by 205 meV, and its mass is 2.7. By direction and band, the masses run from about 0.60 to 1.9 or more, so one mass stands for them only roughly.", "Each band within 0.12 eV of an edge is calculated out to 0.4 Å⁻¹ from it, and interpolated smoothly between the calculated directions. The conductivity mass is from the carriers' mean squared speed in those bands, by Boltzmann's weights. Their kT is set to two fifths of the phonons' energy, so that a parabolic band's current would be carried at that energy.", "For the coupling and the range of masses, a band is taken as a parabola in each direction, which understates α and the polaron's mass where it flattens further out. Where it doesn't reach the phonons' energy, the parabola is fitted where it comes nearest to that, and is rough. In the coupling, a split-off band counts by its Boltzmann factor at 300 K, or is left out if it's over 0.04 eV away and flat in some direction. A polaron's mass is the conductivity mass times the factor that Feynman's whole solution gives for the ellipsoid that best fits its band."]}, "run_times": {"this_property": ["r²SCAN DFPT Γ-point phonons, permittivity and Born charges with their ground state (32 atoms, 24 k-points, further k-points of its own for the field's response): 6 s on one H100 GPU.", "r²SCAN single point with band energies (32 atoms, 24 k-points, bands at 56 k-points): 12 s on 16 vCPUs (AMD EPYC).", "Together these used 3.2 vCPU-minutes and 6 s of an H100."]}}